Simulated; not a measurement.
{"formula": "Na3USn2S6", "space_group": "C2/m", "property": "refractive index and optical absorption", "method": {"name": "r²SCAN by independent particles, moved to HSE06's gap, without excitons, local fields, phonons or spin–orbit coupling", "program": "dft", "known_error": "We have no test on magnets, and in our tests on 54 other crystals with direct gaps over 1.2 eV, it missed the refractive index measured below the gap by 3% on average."}, "notes": ["In a magnet one shift for all transitions is crude, and those within an ion's own shell, which colour many such crystals, are missing. With uranium, spin–orbit coupling could lower the edge by anything from almost nothing to about 1.2 eV, and no value from this spectrum is corrected for that. If p, d or f levels of uranium form a band edge, spin–orbit coupling mixes them, which can brighten a weak or forbidden transition, though not one that parity forbids, and can shrink the spread between polarisations. r²SCAN misplaces the f levels of uranium, so the transitions from or to them are unreliable.", "Spin–orbit coupling, which is left out, splits a partly filled f shell, and may change the gap and this spectrum markedly.", "The onsets share the error of HSE06's gap. We have no test on such magnets, and in our tests on four magnetic dioxides of actinides HSE06 missed the measured gap by 0.3 eV on average.", "The remaining notes are on the crystal's structure and ground state.", "A partly filled 5f shell has several states in r²SCAN, and a calculation can end in one that is up to 0.1 eV per atom above the lowest, with another gap and another ranking of the magnetic orders.", "The ground state's moments on uranium are the spins alone, without the orbital moments that spin–orbit coupling brings. The real moments on uranium, and their order, may be quite different, or they may vanish.", "r²SCAN puts the filled 5f levels of uranium too high and the empty ones too low, so the real gap may be much wider than r²SCAN's.", "With spin–orbit coupling a gap in r²SCAN is usually too narrow, so it needn't be nearer the real one than the gap without.", "r²SCAN can choose the wrong magnetic order, or give one to a crystal that really has none."], "structure": {"cell": {"a": 7.119, "b": 12.343, "c": 6.885, "beta": 110.37}, "sites": [["Na", "2a", 0, 0, 0], ["Na", "4g", 0, 0.3279, 0], ["U", "2d", 0, 0.5, 0.5], ["Sn", "4h", 0, 0.1654, 0.5], ["S", "4i", 0.2672, 0, 0.7255], ["S", "8j", 0.2314, 0.3457, 0.73]], "relaxed_in": "r²SCAN", "starting_structure": "a calculated one from the Alexandria database"}, "values": {"refractive_index_at_long_wavelengths": 2.68, "electronic_permittivity": 7.2, "refractive_index_at_589_nm": 3.08, "refractive_index_at_589_nm_by_polarisation": {"perpendicular to the ab plane": 2.59, "at 42° from a": 3.26, "at 42° from b": 3.34}, "birefringence_at_long_wavelengths": 0.416, "birefringence_at_589_nm": 0.747, "abbe_number": null, "onset_of_direct_absorption_at_1_per_μm_eV": 1.76, "onset_above_band_gap_eV": 0.18, "onset_of_direct_absorption_at_10_per_μm_eV": 2.25, "direct_absorption_at_589_nm_per_μm": 7.0, "efficiency_of_an_ideal_solar_cell_0.5_μm_thick_by_direct_absorption_percent": 24.8}, "ground_state": {"method": "r²SCAN", "program": "dft", "energy_above_hull_meV_per_atom": 26, "magnetic_order": "antiferromagnetic"}, "notes_on_the_results": {"notes": ["Every transition is moved up by 0.62 eV, which makes the least direct gap 1.61 eV, as in HSE06. The band gap in HSE06 is 1.58 eV, and without phonons nothing is absorbed between the two.", "The transition across r²SCAN's least direct gap is forbidden or nearly so: its Kane energy 2|p|²/m is under 0.01 eV. The first transition at that point whose mean Kane energy is 1 eV or more lies 2.07 eV higher.", "Some polarisation reaches 1 per μm at 1.73 eV, and at 2.02 eV all of them do, a spread of 0.29 eV. The first polarisation lies at 33° from a and the last perpendicular to the ab plane, 87° apart.", "Up to 9 eV, the mean ε₂, smoothed by 0.1 eV, has 5 peaks, of which the lowest in energy and the most prominent are 3.2 at 2.4 eV, 10 at 4.2 eV, 11 at 5.6 eV and 5.0 at 8.4 eV.", "Light of 589 nm lies above the direct gap, so the index there is the real part of a complex one, which we haven't tested and which can change fast with the wavelength. The mean index doesn't rise from 656 nm to 486, where it is 3.14 and 2.79, so it has no Abbe number.", "Sunlight (AM1.5G) offers 26.2 mA/cm² above the band gap of 1.58 eV, of which a film 500 nm thick on a mirror, with no reflection at its front, absorbs 21.1. With only the radiative loss of a perfect absorber with that gap, a film's efficiency would be 24.8%."]}, "run_times": {"this_property": ["HSE06 single point with band energies, 2 runs (24 atoms, 18 k-points, bands at 8 k-points, spin-polarised): 6.9 to 15 min each on 32 vCPUs.", "PBEsol+U single point, 2 runs (24 atoms, 4 k-points, spin-polarised): 12 s to 4.7 min each on 4 vCPUs.", "PBEsol+U search for the lowest filling of the orbitals (24 atoms, 4 k-points, spin-polarised, light settings): 3.0 min on 4 vCPUs (AMD EPYC).", "r²SCAN single point with independent-particle optics, 2 runs (24 atoms, 80 k-points, spin-polarised): 63 s (1 k-point for the optics, 59 empty bands) and 2.1 h (129 empty bands, k·p interpolation between the k-points) on 16 vCPUs.", "Together these used 46 vCPU-hours."]}}